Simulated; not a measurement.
{"formula": "GdCoGe", "space_group": "Pnma", "property": "magnetic moments under pressure", "method": {"name": "r²SCAN, from cells of slightly less and more volume with the shape and atoms relaxed, at 0 K", "program": "dft", "known_error": "In our tests of r²SCAN on three strongly magnetic metals, the net moment's fall with pressure was within 12% of the measured one in two of them, but three times too small in YFe₂, and in 29 crystals whose d ln m/d ln V was 1 or more, another meta-GGA found no magnetic order in half, and typically differed by a factor of two in the rest."}, "notes": ["The remaining notes are on the crystal's structure and ground state.", "r²SCAN puts the magnetic metals Cr, Fe and Co too low in energy beside many of their compounds, so one that has been made can seem unstable, most of all where that element is among its competing phases.", "r²SCAN can give a metal moments that are too large, or that the real one lacks, and can choose the wrong order."], "caution": "The crystal's structure or ground state is in some doubt; see the notes after the results.", "structure": {"cell": {"a": 7.084, "b": 4.301, "c": 7.192}, "sites": [["Gd", "4c", 0.018, 0.25, 0.1995], ["Co", "4c", 0.3455, 0.25, 0.9373], ["Ge", "4c", 0.2019, 0.25, 0.6016]], "relaxed_in": "r²SCAN", "starting_structure": "a calculated one from the Open Quantum Materials Database"}, "values": {"log_moment_slope_with_log_volume": 0.46, "hydrostatic_bulk_modulus_GPa": 77.8}, "ground_state": {"method": "r²SCAN", "program": "dft", "energy_above_hull_meV_per_atom": 37, "magnetic_order": "antiferromagnetic"}, "notes_on_the_results": {"notes": ["With 2% less and more volume (steps of 0.02 in ln V), and the shape and atoms relaxed, in the same magnetic order, the pressure changes by +1.62 and −1.49 GPa, which is a bulk modulus of 77.8 GPa. Each 1% of volume changes a by 0.25%, b by 0.21% and c by 0.54%.", "The integral of the spin density's size, which is 3.01 μB per atom, changes by −0.96% when squeezed and by +0.90% when stretched, so d ln m/d ln V is 0.46.", "The remaining notes are on the crystal's structure and ground state.", "Another structure of this formula, one built by analogy with a form of CeCoGe, in space group P4/nmm, lies 20 meV per atom below the crystal.", "In its magnetic order, a distortion strains the crystal by up to 0.4% and shifts atoms by up to 0.01 Å, which is averaged out in the structure that is given."]}, "run_times": {"this_property": ["r²SCAN relaxation in a fixed cell, 7 runs (24 atoms, 216 k-points, spin-polarised): from 1.9 min (2 steps) to 3.5 min (5 steps) on 16 vCPUs (AMD EPYC), summing to 17 min."]}}